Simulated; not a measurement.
{"formula": "Sr3FeSb2O9", "space_group": "C2/m", "property": "orbital make-up of the electronic states", "method": {"name": "r²SCAN+U (U = 2.5 eV on Fe), with Löwdin's projections of the states", "program": "our DFT code", "known_error": "In our tests on eleven compounds of Cr to Ni, VASP's U, which acts on other orbitals than our DFT code's, gave the d states 1 to 9 points more of the valence edge, in one made the lowest empty state another band's, and moved the d states' centre up by up to 0.4 eV and the anion's p down by up to 0.6 in the five where those were compared, while another choice of orbitals often changes a share by 10 to 60% of itself."}, "notes": ["Our DFT code projects the states on free atoms' orbitals, made orthogonal by Löwdin's method, and our own script averages over energy, so counts and shares are approximate.", "A shell's centre is the mean energy of the middle 80% of its filled states, over all its element's atoms, and its marks are the means around their 10% and 90% points. Its count includes its share of the bonds, so a formally empty shell has one too.", "What a shell has below the lowest energy that is counted, as in the 2s bands of N, O and F, is left out, so its count can be short.", "Energies are from the Fermi level, and states are counted down to −12 eV, or −17 for Sb 5s. A shell may have gaps between its marks, so its centre is a mean and needn't be a level. Weight in a distant band can pull a mark far out, and the centre too.", "The U lowers the filled states of the shell that it acts on and raises the empty ones, so these figures depend on its size.", "Densities of states are of both spins, and are converged to about 5%, except beside narrow peaks and in dips. Those at the Fermi level are averaged over about 0.1 eV, so beside a steep edge they take in its tail.", "The rest of the states lies in shells that aren't named, such as most elements' outer s, or in no orbital, as between the atoms. Most metals' empty p shells aren't projected on, so their neighbours' counts and shares take in part of that weight.", "The empty d shell of Sr is projected on for the shares, and not for the counts.", "The d shell of Sr is wide enough to take in part of the neighbours' states, so its weight at the Fermi level can be too high.", "These states are calculated without spin–orbit coupling, which would split Sb 5p.", "The remaining notes are on the crystal's structure and ground state.", "r²SCAN+U can choose the wrong magnetic order, or give one to a crystal that really has none.", "With a U, an order of the d orbitals can distort a crystal far more than it really does."], "caution": "The crystal's structure or ground state is in some doubt; see the notes after the results.", "structure": {"cell": {"a": 9.776, "b": 5.694, "c": 7.01, "beta": 91.44}, "sites": [["Sr", "2a", 0, 0, 0], ["Sr", "4i", 0.3337, 0, 0.3485], ["Fe", "2c", 0, 0, 0.5], ["Sb", "4i", 0.3291, 0, 0.8293], ["O", "2b", 0, 0.5, 0], ["O", "4e", 0.25, 0.25, 0], ["O", "4i", 0.1563, 0, 0.6892], ["O", "8j", 0.0967, 0.2563, 0.3281]], "relaxed_in": "r²SCAN+U (U = 2.5 eV on Fe)", "starting_structure": "a calculated one from the Alexandria database"}, "values": {"filled_shells": {"Fe 3d": {"electrons_per_atom": 6.2, "centre_eV": -3.53, "lower_mark_eV": -6.3, "upper_mark_eV": -0.4}, "Sb 5s": {"electrons_per_atom": 0.6, "centre_eV": -10.21, "lower_mark_eV": -11.7, "upper_mark_eV": -6.8}, "Sb 5p": {"electrons_per_atom": 1.1, "centre_eV": -6.89, "lower_mark_eV": -8.9, "upper_mark_eV": -4.3}, "O 2p": {"electrons_per_atom": 5.2, "centre_eV": -4.31, "lower_mark_eV": -7.4, "upper_mark_eV": -2.6}}, "states_at_the_fermi_level_per_eV_per_atom": null, "mean_states_per_eV_per_atom_in_ranges_from_the_fermi_level": {"−1.5 to 0 eV": 0.067, "−0.3 to 0 eV": 0.22, "0 to 0.3 eV": 0.014, "0 to 1.5 eV": 0.028}, "shares_at_the_fermi_level_percent": {"Fe 3d": 82, "O 2p": 13, "Sb 5s": 1, "Sr 4d": 1, "Sb 5p": 1, "the rest": 2}, "states_at_the_fermi_level_per_eV_per_atom_of_its_element": null}, "ground_state": {"method": "r²SCAN+U", "program": "our DFT code", "energy_above_hull_meV_per_atom": 57, "magnetic_order": "antiferromagnetic"}, "notes_on_the_results": {"notes": ["No value is given for the states at the Fermi level, since the states vary too steeply with energy there for an average to describe them.", "Within 1.5 eV of the Fermi level the density of states, per eV and atom and averaged over about 0.1 eV, is highest (0.25) at −0.05 eV. It stays above half of that from −0.23 to +0.03 eV. Unaveraged, it is under 0.002, as in a gap or a very light band, from about −1.23 to −0.28 eV.", "The remaining notes are on the crystal's structure and ground state.", "The crystal's relaxation began in space group P-3m1 with 15 atoms in the primitive cell, and didn't keep that symmetry.", "The electrons with a U may settle in several states, and this is the lowest that a search found in this cell.", "The ground state's Fermi level lies above a gap of about 1.0 eV, with 2 electrons between them for every 30 atoms.", "The crystal comes out as a metal with its U, which suits insulators: a U favours moments, and an order of charges or orbitals that would open a gap can be missed."]}, "run_times": {"this_property": ["Our DFT code, r²SCAN+U single point with density of states, 2 runs (30 atoms, 7×7×7 k-mesh, 14×14×14 k-mesh for the density of states, spin-polarised): 6.8 to 7.2 min each on 16 vCPUs (AMD EPYC).", "Of these, the runs added for the analysis of the shells (methods run: r²SCAN+U) used 1.8 vCPU-hours.", "Of these, the runs added for the analysis of the Fermi level (methods run: r²SCAN+U) used 1.9 vCPU-hours.", "A calculation may also rest on runs that weren't added for it."]}}